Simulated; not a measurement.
{"formula": "RbTl2TmI6", "space_group": "R3", "property": "band gap", "method": {"name": "HSE06, without phonons or spin–orbit coupling", "program": "our DFT code", "known_error": "In our tests on ten halides of Tl or Pb, HSE06 without spin–orbit coupling missed the measured gap by 0.3 eV on average, either way."}, "notes": ["Spin–orbit coupling, which is left out, may narrow this gap.", "In our tests on 202 insulators with thallium, it took 0.15 eV off the gap in the median, and up to 1.0.", "HSE06's band edges were sought on its k-mesh, at points where the ground state's bands lie at or near their edges, and where its own levels pointed to a narrower gap. So a place that symmetry doesn't fix is usually taken from those bands, and is only rough.", "Real 4f levels can lie within the gap, and absorb light below it.", "The gap with spin–orbit coupling isn't calculated, since our PAW files with 4f electrons in the core are only scalar-relativistic.", "Coordinates of k are in the reciprocal axes of the conventional cell.", "The remaining notes are on the crystal's structure and ground state.", "Tm is calculated as trivalent, with its 4f electrons held in the core, so their moment and levels are left out. Its PAW file is pslibrary's, regenerated with an added f projector that was set by agreement with VASP.", "Tm's empty 4f level may really lie below the conduction band, and narrow the gap."], "values": {"band_gap_eV": 4.01, "gap_type": "indirect", "valence_top_at": "Γ", "conduction_bottom_at": "zone-boundary point k = (0.5, 0, 0.5)", "least_direct_gap_eV": 4.08, "least_direct_gap_at": "near k = (0, 0, 0.2)", "band_gap_with_spin_orbit_eV": null}, "structure": {"cell": {"a": 8.626, "c": 21.354}, "sites": [["Rb", "3a", 0, 0, 0], ["Tl", "3a", 0, 0, 0.198], ["Tl", "3a", 0, 0, 0.7192], ["Tm", "3a", 0, 0, 0.5135], ["I", "9b", 0.0659, 0.3646, 0.1022], ["I", "9b", 0.0615, 0.6748, 0.2658]], "relaxed_in": "r²SCAN+rVV10", "starting_structure": "a calculated one from the Alexandria database"}, "ground_state": {"method": "r²SCAN+rVV10", "program": "our DFT code", "energy_above_hull_meV_per_atom": 41, "band_gap_eV": 3.54, "magnetic_order_without_4f_moments": "none"}, "run_times": {"this_property": ["Our DFT code, HSE06 single point with band energies (10 atoms, 16 k-points, bands at 5 k-points): 2.6 min on 16 vCPUs (Intel Xeon)."]}}